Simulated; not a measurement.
{"formula": "CuGaGeTe4", "space_group": "I-4", "property": "surface energy and band edges", "of": {"face": "(1 0 1)", "terminations": ["Te, with Ga at 0.82 Å, Te at 1.60 Å and Ge at 2.13 Å beneath it as cut", "Cu, with Te at 0.71 Å beneath it as cut"]}, "method": {"name": "r²SCAN+rVV10 on a slab", "program": "dft"}, "notes": ["The cut breaks 5.2 Cu–Te (2.58 Å) and 2.6 Ga–Te (2.64 Å) bonds per nm², for the two new faces together.", "The slab's two sides differ, so its energy and stress are their means, and any pair of numbers is in the order of the terminations.", "The slab is bare and stoichiometric. A learned potential (PET-OMat) chose its cut.", "The values leave out spin–orbit coupling.", "The remaining notes are on the crystal's structure and ground state.", "r²SCAN+rVV10 puts Cu's and Ag's filled d levels too high, so such a compound's gap is typically 0.6 to 1.1 eV too narrow, and can close.", "With spin–orbit coupling a gap in r²SCAN+rVV10 is usually too narrow, so it needn't be nearer the real one than the gap without."], "caution": "Some of these results are doubtful; see the notes after them.", "structure": {"cell": {"a": 5.891, "c": 11.668}, "sites": [["Cu", "2a", 0, 0, 0], ["Ga", "2c", 0, 0.5, 0.25], ["Ge", "2b", 0, 0, 0.5], ["Te", "8g", 0.2271, 0.2667, 0.868]], "relaxed_in": "r²SCAN+rVV10", "starting_structure": "a calculated one, made by putting other elements into a structure from the Materials Project or the Crystallography Open Database and relaxing it with the learned potential PET-OMat", "slab": {"atoms": 28, "thickness_A": 21.0, "surface_cell": {"a": 5.89, "b": 7.17, "gamma": 114.3}}}, "values": {"mean_surface_energy_J_per_m2": null, "ionisation_energy_eV": null, "electron_affinity_eV": null}, "ground_state": {"method": "r²SCAN+rVV10", "program": "dft", "energy_above_hull_meV_per_atom": 0, "magnetic_order": "none"}, "notes_on_the_results": {"notes": ["As cut, the slab has an electric field inside, from a polar cut or from charge that passes between its sides, and it wasn't relaxed. Another termination of this face needn't have one. Such a field tilts a slab's levels, and makes its energy depend on its thickness. So its figures are unreliable, and none is given as a value."], "on_the_method": {"known_error": "None applies, since it gives no value."}}, "run_times": {"this_property": ["The learned potential PET-OMat, first guess at the structure, which DFT may not use (7 atoms): 8 s on 4 vCPUs (Intel Xeon).", "The learned potential PET-OMat, screening and relaxations of candidate slabs, 3 runs (at most 128 atoms): from 55 s (1 face) to 3.5 min (14 faces) on 16 vCPUs, summing to 5.6 min.", "r²SCAN+rVV10 relaxation in a fixed cell, 11 runs (cell with vacuum): from 20 s (21 atoms, 16 k-points, 6 steps) to 15 min (56 atoms, 28 k-points, 8 steps) on 16 vCPUs, summing to 29 min.", "r²SCAN+rVV10 single point, 24 runs: from 9 s (21 atoms, 16 k-points, cell with vacuum) to 7.6 min (56 atoms, 50 k-points, cell with vacuum) on 16 vCPUs, summing to 37 min.", "r²SCAN+rVV10 single point, 3 runs (7 atoms): from 26 s (180 k-points) to 29 s (150 k-points) on 4 vCPUs (Intel Xeon), summing to 83 s.", "r²SCAN+rVV10 single point with band energies (42 atoms, 15 k-points, bands at 18 k-points, cell with vacuum): 3.0 min on 16 vCPUs (Intel Xeon).", "r²SCAN+rVV10 single point with band energies, 2 runs (7 atoms, bands at 1 k-point): 9 s (75 k-points) and 12 s (5×5×5 k-mesh) on 4 vCPUs (Intel Xeon).", "HSE06 single point with band energies (7 atoms, 75 k-points, bands at 3 k-points): 31 s on 16 vCPUs (AMD EPYC).", "HSE06 single point (7 atoms, 75 k-points): 52 s on 16 vCPUs (AMD EPYC).", "HSE06 single point, 4 runs (cell with vacuum): from 83 s (21 atoms, 12 k-points) to 25 min (42 atoms, 8 k-points) on 16 vCPUs, summing to 30 min.", "Together these used 29 vCPU-hours.", "These runs were for 5 cuts of its faces together."]}}